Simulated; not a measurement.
{"formula": "Mn3Sn3Te2O16", "space_group": "Cm", "property": "relaxed structure and formation energy", "method": {"name": "r²SCAN+U (U = 1.7 eV on Mn)", "program": "dft", "known_error": "On oxides and halides with a U in our tests, it missed measured formation enthalpies by 0.03 eV per atom and volumes by 1% on average. Its competing phases and elements may have used any of our builds. Put on one zero, their energies agreed within 0.13 meV per atom in nine of ten, but about one magnetic run in fifty ended in another state."}, "notes": ["A learned potential took the relaxation's first steps, and DFT finished it. No distortion of lower symmetry was looked for, except any that an order of spins or orbitals brings, so the crystal may be unstable against one.", "The values with spin–orbit coupling rest on a further run, with no atom moved and the spins started along c. All the others leave it out.", "The hull is built from a list of measured and predicted phases of these elements, in the same method. Most of those were relaxed by a learned potential and then loosely by DFT, which in a few left the potential's cell as it was.", "The energies of the metals with a U, and of O₂, F₂ and Cl₂, each have a shift that is fitted to measured formation enthalpies.", "A label such as Mn1 counts that element's sites, in the structure's order.", "In our tests on oxides, the gap in r²SCAN with a U missed measured ones by 0.5 eV on average, and was about as often too wide as too narrow.", "r²SCAN+U can choose the wrong magnetic order, or give one to a crystal that really has none."], "caution": "Some of these results are doubtful; see the notes after them.", "structure": {"cell": {"a": 10.96, "b": 6.11, "c": 9.199, "beta": 91.77}, "sites": [["Mn", "2a", 0, 0, 0], ["Mn", "4b", 0.08, 0.2531, 0.4977], ["Sn", "2a", 0.3331, 0, 0.5047], ["Sn", "4b", 0.254, 0.2526, 0.0009], ["Te", "2a", 0.5042, 0, 0.7779], ["Te", "2a", 0.8388, 0, 0.285], ["O", "2a", 0.1618, 0, 0.5824], ["O", "2a", 0.1752, 0, 0.0943], ["O", "2a", 0.3536, 0, 0.8978], ["O", "2a", 0.5004, 0, 0.4053], ["O", "2a", 0.6344, 0, 0.6341], ["O", "2a", 0.6945, 0, 0.1479], ["O", "2a", 0.8254, 0, 0.8904], ["O", "2a", 0.9913, 0, 0.3971], ["O", "4b", 0.0819, 0.2733, 0.8904], ["O", "4b", 0.2621, 0.2739, 0.3975], ["O", "4b", 0.4, 0.2829, 0.1532], ["O", "4b", 0.4249, 0.2128, 0.6516]], "relaxed_in": "r²SCAN+U (U = 1.7 eV on Mn)", "before_relaxation": {"source": "a calculated one from the Alexandria database", "space_group": "Cm", "cell": {"a": 11.1, "b": 6.223, "c": 9.317, "beta": 91.67}, "sites": [["Mn", "2a", 0, 0, 0], ["Mn", "4b", 0.082, 0.2528, 0.4977], ["Sn", "2a", 0.3353, 0, 0.5053], ["Sn", "4b", 0.2547, 0.253, 0.0016], ["Te", "2a", 0.5057, 0, 0.7782], ["Te", "2a", 0.8397, 0, 0.2855], ["O", "2a", 0.1636, 0, 0.5826], ["O", "2a", 0.1746, 0, 0.0934], ["O", "2a", 0.3529, 0, 0.8979], ["O", "2a", 0.5028, 0, 0.4048], ["O", "2a", 0.6369, 0, 0.6377], ["O", "2a", 0.6947, 0, 0.1492], ["O", "2a", 0.8265, 0, 0.8907], ["O", "2a", 0.9919, 0, 0.3969], ["O", "4b", 0.0814, 0.2724, 0.8923], ["O", "4b", 0.2624, 0.2732, 0.3978], ["O", "4b", 0.4013, 0.2836, 0.1531], ["O", "4b", 0.4266, 0.2128, 0.6519]]}}, "values": {"formation_energy_eV_per_atom": -1.608, "energy_above_hull_meV_per_atom": 140, "band_gap_eV": 0.3, "gap_is_direct": false, "least_direct_gap_eV": 0.38, "density_g_per_cm3": 5.57, "volume_Å3_per_atom": 12.83, "magnetic_order": "ferrimagnetic", "kind_of_order_is_decided_in_this_method": false, "net_moment_μB_per_formula_unit": 5.0, "formation_energy_with_spin_orbit_eV_per_atom": -1.599, "band_gap_with_spin_orbit_eV": 0.3, "dimensions_of_bonding": 3, "is_polar": true, "nearest_neighbours_Å": {"Te–O": 1.91, "Mn–O": 1.93, "Sn–O": 1.98}, "neighbours": {"Mn1": "6 O at 2.08 to 2.25 Å [MnO₆ octahedron, angles 72 to 102°]", "Mn2": "6 O at 1.93 to 2.26 Å [MnO₆ octahedron, uneven bonds, angles 76 to 106°]", "Sn1 and Sn2": "6 O at 1.98 to 2.14 Å [SnO₆ octahedron, angles 76 to 107°]", "Te1 and Te2": "6 O at 1.91 to 2.01 Å [TeO₆ octahedron, angles 84 to 96°]", "O1 and O4": "2 Mn at 1.93 to 1.94 Å and 1 Sn at 2.03 to 2.07 Å", "O2 and O7": "2 Sn at 1.98 to 1.99 Å and 1 Mn at 2.08 to 2.14 Å", "O3 and O6": "1 Te at 1.99 to 2.01 Å and 2 Sn at 2.13 to 2.14 Å", "O5 and O8": "1 Te at 1.94 to 1.98 Å and 2 Mn at 2.03 to 2.04 Å", "O9, O10, O11 and O12": "1 Te at 1.91 to 1.93 Å, 1 Sn at 2.08 to 2.12 Å and 1 Mn at 2.16 to 2.26 Å"}, "shortest_distances_of_other_pairs_Å": {"Mn–Mn": 3.02, "Sn–Sn": 3.02, "Mn–Sn": 3.09}, "lowest_mixture_of_other_formulas": [{"formula": "Mn2TeO6", "space_group": "P312", "share_of_atoms": 0.562, "formation_energy_eV_per_atom": -1.665, "structure_is_from": "our own calculations"}, {"formula": "SnO2", "space_group": "P4_2/mnm", "share_of_atoms": 0.354, "formation_energy_eV_per_atom": -1.968, "structure_is_from": "the Materials Project"}, {"formula": "SnTe3O8", "space_group": "Ia-3", "share_of_atoms": 0.083, "formation_energy_eV_per_atom": -1.375, "structure_is_from": "the Materials Project"}], "energy_above_that_mixture_meV_per_atom": 140}, "notes_on_the_results": {"notes": ["Through its 6 O, Mn1 shares edges with 4 Sn and 1 Te, and corners with 2 Te. Through its 6 O, Mn2 shares edges with 2 Mn, 2 Sn and 1 Te, and corners with 2 Te. Through its 6 O, Sn1 shares edges with 4 Mn and 1 Te, and corners with 2 Te. Through its 6 O, Sn2 shares edges with 2 Mn, 2 Sn and 1 Te, and corners with 2 Te. Through its 6 O, Te1 shares edges with 2 Mn and 1 Sn, and corners with 2 Mn and 4 Sn. Through its 6 O, Te2 shares edges with 1 Mn and 2 Sn, and corners with 4 Mn and 2 Sn.", "The formation energy is relative to Mn's fitted energy, grey Sn, trigonal Te and O₂'s fitted energy.", "No other structure of this formula was found to lie lower.", "The magnetic order is undecided, since the lowest states are too close to rank with confidence.", "Occupations of the d shells' natural orbitals, out of 1 for each spin, with U = 1.7 eV on Mn: Mn1, majority 1.00 × 2, 0.99, 0.98 × 2 and minority 0.10, 0.08, 0.03, 0.02 × 2; Mn2, majority 1.00, 0.99 × 2, 0.98, 0.47 and minority 0.24, 0.14, 0.08, 0.06, 0.05.", "The electrons with a U may settle in several states, and this is the lowest that a search found in this cell.", "The band gap is indirect, from a point near k = (0, 0.21, 0.43) to the zone-boundary point k = (0.5, 0.5, −0.5). Both edges of the gap belong to the majority spin. The least direct gap within one spin lies at the zone-boundary point k = (0.5, 0.5, 0). Here k is in the reciprocal axes of the conventional cell.", "Spin–orbit coupling changes the gap by at most a third, and on average narrows the direct gaps by under a third of the least one, so the bands are taken not to be inverted by it."]}, "run_times": {"relaxation_and_ground_state": ["The learned potential PET-OMat, first guess at the structure, which DFT may not use (24 atoms): 10 s on 4 vCPUs (Intel Xeon).", "r²SCAN+U single point, 21 runs (spin-polarised): from 8 s (24 atoms, 36 k-points) to 81 s (48 atoms, 64 k-points) on 16 vCPUs (AMD EPYC), summing to 8.3 min.", "r²SCAN+U single point, 2 runs (24 atoms, 18 k-points, spin-polarised, light settings): 24 to 25 s each on 4 vCPUs (AMD EPYC).", "r²SCAN+U search for the lowest filling of the orbitals, 2 runs (24 atoms, spin-polarised, light settings): 32 s (12 k-points) and 37 s (9 k-points) on 4 vCPUs (AMD EPYC).", "r²SCAN+U relaxation, 3 runs (spin-polarised): from 41 s (24 atoms, 64 k-points, 7 steps) to 98 s (48 atoms, 36 k-points, 7 steps) on 16 vCPUs (AMD EPYC), summing to 3.3 min.", "r²SCAN+U single point with band energies, 4 runs (24 atoms, spin-polarised): from 33 s (48 k-points, bands at 21 k-points) to 1.9 min (128 k-points, bands at 260 k-points) on 16 vCPUs (AMD EPYC), summing to 4.7 min.", "r²SCAN+U+SOC single point with band energies, 2 runs (24 atoms, 48 k-points): 79 s (with a search for the band edges over many further k-points) and 1.7 min (bands at 21 k-points) on 16 vCPUs (AMD EPYC).", "Together these used 5.3 vCPU-hours."]}}